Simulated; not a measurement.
{"formula": "C10H24CuN4O14", "space_group": "P-1", "property": "Bader charges", "method": {"name": "r²SCAN+rVV10, with Bader's analysis of the density", "program": "our DFT code", "known_error": "In our tests on over 100 crystals, our DFT code's and VASP's mean charges of an element differed by 0.01 e in the median, and by about 0.3 e at most, in perchlorates, where our DFT code's match a calculation with all the electrons."}, "notes": ["Sites are numbered by element in the order of the structure's list, and are given only where an element's atoms differ by 0.05 e or more.", "A Bader charge is not an oxidation state: in a salt it's usually smaller, and in an alloy it also counts how the atoms share the space.", "Our own script averages the atoms' charges, and gives any maximum of the density on a bond between two like atoms of a non-metal or metalloid to those atoms.", "The remaining notes are on the crystal's structure and ground state.", "r²SCAN binds monovalent Cu in oxides too weakly against divalent Cu and the metal, by about 0.1 eV for each Cu atom in our test against measurement. So it makes Cu₂O unstable against CuO and Cu, though the real one is stable.", "Without a U, the gap in r²SCAN+rVV10 of a compound with moments on an open d shell can be several times too narrow.", "r²SCAN+rVV10 can choose the wrong magnetic order, or give one to a crystal that really has none."], "caution": "The crystal's structure or ground state is in some doubt; see the notes after the results.", "structure": {"cell": {"a": 6.582, "b": 7.501, "c": 10.055, "alpha": 72.33, "beta": 85.34, "gamma": 69.85}, "sites": [["N", "2i", 0.0664, 0.2915, 0.3857], ["N", "2i", 0.4759, 0.3804, 0.3788], ["H", "2i", -0.0336, 0.4387, 0.3507], ["H", "2i", -0.0266, 0.2018, 0.3966], ["H", "2i", 0.1232, 0.2696, 0.4844], ["H", "2i", 0.1783, 0.3804, 0.9215], ["H", "2i", 0.1825, 0.2397, 0.1947], ["H", "2i", 0.2159, 0.5766, 0.9158], ["H", "2i", 0.2603, 0.5359, 0.2099], ["H", "2i", 0.3532, 0.0879, 0.3425], ["H", "2i", 0.3371, 0.8179, 0.2087], ["H", "2i", 0.398, 0.7443, 0.5772], ["H", "2i", 0.4891, 0.3489, 0.179], ["H", "2i", 0.5298, 0.2241, 0.9182], ["Cu", "1a", 0, 0, 0], ["C", "2i", 0.1337, 0.1909, 0.7529], ["C", "2i", 0.1399, 0.989, 0.7404], ["C", "2i", 0.248, 0.2391, 0.2908], ["C", "2i", 0.3695, 0.3854, 0.2566], ["C", "2i", 0.428, 0.5272, 0.4356], ["O", "2i", 0.0695, 0.2221, 0.8693], ["O", "2i", 0.1039, 0.8693, 0.8527], ["O", "2i", 0.1756, 0.9574, 0.6254], ["O", "2i", 0.1858, 0.3091, 0.6523], ["O", "2i", 0.2781, 0.433, 0.9504], ["O", "2i", 0.2856, 0.6924, 0.3946], ["O", "2i", 0.3547, 0.8788, 0.1102]], "relaxed_in": "r²SCAN+rVV10", "starting_structure": "a measured one from the Crystallography Open Database"}, "values": {"mean_charges_e": {"N": -1.24, "H": 0.4, "Cu": 1.28, "C": 1.15, "O": -1.24}, "charges_of_unlike_sites_e": {"N1": -1.16, "N2": -1.33, "H1": 0.5, "H2": 0.5, "H3": 0.51, "H4": 0.62, "H5": 0.11, "H6": 0.61, "H7": 0.09, "H8": 0.06, "H9": 0.6, "H10": 0.5, "H11": 0.09, "H12": 0.62, "C1": 1.74, "C2": 1.74, "C3": 0.3, "C4": 0.37, "C5": 1.57}, "mean_basin_volumes_Å3": {"N": 12.8, "H": 3.5, "Cu": 9.5, "C": 6.1, "O": 16.9}}, "ground_state": {"method": "r²SCAN+rVV10", "program": "our DFT code", "energy_above_hull_meV_per_atom": 117, "magnetic_order": "ferromagnetic", "kind_of_order_is_decided_in_this_method": false}, "notes_on_the_results": {"notes": ["The remaining notes are on the crystal's structure and ground state.", "The crystal's relaxation moved far from the starting structure.", "Its volume ends 6% smaller than in the measured structure from which it began. The calculation leaves out thermal and zero-point expansion.", "The magnetic order is undecided, since the lowest states are too close to rank with confidence."]}, "run_times": {"this_property": ["Our DFT code, r²SCAN+rVV10 single point with Bader charges (53 atoms, 112 k-points, spin-polarised): 1.8 min on 16 vCPUs (AMD EPYC)."]}}